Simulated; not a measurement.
{"formula": "Na3US4", "space_group": "Cmmm", "property": "electric field gradients and quadrupole couplings", "method": {"name": "r²SCAN", "program": "dft", "known_error": "In our tests on 74 crystals, none a known magnet or with a U, 83 quadrupole couplings lay typically 10% from the measured ones, but small ones can be far off, and in four salts with nearly degenerate d orbitals Fe's Mössbauer splittings were mostly 1.6 to 3 times too large."}, "notes": ["The gradients are for atoms at rest. Vzz is the tensor's principal value of largest size. A coupling is the size of eQVzz/h, for the isotope's tabulated quadrupole moment Q (Stone, IAEA, INDC(NDS)-0833, 2021). A site's number counts its element's sites in the structure's order.", "Spin–orbit coupling is left out, which can move the gradients at and beside U. In our tests it moved some heavy elements' by next to nothing, and Bi's in Bi₂Se₃ by over half.", "The gradients are those of the magnetic state, whose order, uneven filling of the orbitals or slight distortion can give a site a gradient or an asymmetry that the structure's symmetry forbids. Where it makes a site's atoms differ, the largest is given. An NQR line leaves out the hyperfine field of that order, which would split it.", "The remaining notes are on the crystal's structure and ground state.", "A partly filled 5f shell has several states in r²SCAN, and a calculation can end in one that is up to 0.1 eV per atom above the lowest, with another gap and another ranking of the magnetic orders.", "The ground state's moments on uranium are the spins alone, without the orbital moments that spin–orbit coupling brings. The real moments on uranium, and their order, may be quite different, or they may vanish.", "r²SCAN puts the filled 5f levels of uranium too high and the empty ones too low, so the real gap may be much wider than r²SCAN's.", "With spin–orbit coupling a gap in r²SCAN is usually too narrow, so it needn't be nearer the real one than the gap without.", "r²SCAN can choose the wrong magnetic order, or give one to a crystal that really has none."], "caution": "Some of these results are doubtful; see the notes after them.", "values": {"sites": {"Na1": {"Vzz_1e21_V_per_m2": 0.123, "asymmetry": 0.58, "Vzz_axis": "along c", "isotope": "23Na", "quadrupole_coupling_size_MHz": 0.31, "highest_NQR_line_MHz": 0.164}, "Na2": {"Vzz_1e21_V_per_m2": -0.37, "asymmetry": 0.8, "Vzz_axis": "at 33° to its shortest bond (to S)", "isotope": "23Na", "quadrupole_coupling_size_MHz": 0.925, "highest_NQR_line_MHz": 0.51}, "U": {"Vzz_1e21_V_per_m2": null}, "S1": {"Vzz_1e21_V_per_m2": -3.71, "asymmetry": 0.01, "isotope": "33S", "quadrupole_coupling_size_MHz": 6.22, "highest_NQR_line_MHz": 3.11}, "S2": {"Vzz_1e21_V_per_m2": 1.12, "asymmetry": 0.8, "isotope": "33S", "quadrupole_coupling_size_MHz": 1.88, "highest_NQR_line_MHz": 1.04}}}, "structure": {"cell": {"a": 8.026, "b": 11.157, "c": 4.047}, "sites": [["Na", "2a", 0, 0, 0], ["Na", "4f", 0.25, 0.25, 0.5], ["U", "2b", 0.5, 0, 0], ["S", "4h", 0.2749, 0, 0.5], ["S", "4i", 0, 0.2735, 0]], "relaxed_in": "r²SCAN", "starting_structure": "a calculated one, made by putting other elements into a structure from the Materials Project or the Crystallography Open Database and relaxing it with the learned potential PET-OMat"}, "ground_state": {"method": "r²SCAN", "program": "dft", "energy_above_hull_meV_per_atom": 27, "magnetic_order": "antiferromagnetic"}, "notes_on_the_results": {"notes": ["In 10²¹ V/m², Vzz comes out as +26.1 (asymmetry 0.93) at U. That isn't given as a value, since the f shell may be partly filled, and this calculation can't be relied on for which of its orbitals are filled.", "Where the asymmetry is near 1, Vzz's sign and axis say little.", "The remaining notes are on the crystal's structure and ground state.", "The crystal lies 27 meV per atom above another structure of this formula, one from Alexandria in space group P2/c."]}, "run_times": {"this_property": ["r²SCAN single point with electric field gradients (16 atoms, 128 k-points, spin-polarised): 18 s on 16 vCPUs (AMD EPYC)."]}}